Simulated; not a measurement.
{"formula": "CsBi(SeO4)2", "space_group": "R-3", "property": "Bader charges", "method": {"name": "r²SCAN, with Bader's analysis of the density", "program": "our DFT code", "known_error": "In our tests on over 100 crystals, our DFT code's and VASP's mean charges of an element differed by 0.01 e in the median, and by about 0.3 e at most, in perchlorates, where our DFT code's match a calculation with all the electrons."}, "notes": ["A Bader charge is not an oxidation state: in a salt it's usually smaller, and in an alloy it also counts how the atoms share the space.", "Our own script averages the atoms' charges, and gives any maximum of the density on a bond between two like atoms of a non-metal or metalloid to those atoms.", "The values leave out spin–orbit coupling.", "The remaining notes are on the crystal's structure and ground state.", "With spin–orbit coupling a gap in r²SCAN is usually too narrow, so it needn't be nearer the real one than the gap without."], "values": {"mean_charges_e": {"Cs": 0.92, "Bi": 2.17, "Se": 2.96, "O": -1.13}, "mean_basin_volumes_Å3": {"Cs": 37.3, "Bi": 17.9, "Se": 8.7, "O": 17.9}}, "structure": {"cell": {"a": 5.341, "c": 26.951}, "sites": [["Cs", "3a", 0, 0, 0], ["Bi", "3b", 0, 0, 0.5], ["Se", "6c", 0, 0, 0.24], ["O", "6c", 0, 0, 0.3], ["O", "18f", 0.0027, 0.2931, 0.2187]], "relaxed_in": "r²SCAN", "starting_structure": "a calculated one from the Alexandria database"}, "ground_state": {"method": "r²SCAN", "program": "our DFT code", "energy_above_hull_meV_per_atom": 0, "magnetic_order": "none"}, "notes_on_the_results": {"notes": ["The basins leave out 3% of the cell, where the density is under 0.001 electrons per bohr³.", "The remaining notes are on the crystal's structure and ground state.", "Without spin–orbit coupling, a wide gap in r²SCAN of an oxide of Bi is typically within about 10% of the measured edge of absorption."]}, "run_times": {"this_property": ["Our DFT code, r²SCAN single point with Bader charges (12 atoms, 196 k-points): 24 s on 4 vCPUs (Intel Xeon)."]}}